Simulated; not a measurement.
{"formula": "La2YScO", "space_group": "P4/mmm", "property": "electric field gradients and quadrupole couplings", "method": {"name": "r²SCAN+rVV10", "program": "dft", "known_error": "In our tests on 74 crystals, 83 quadrupole couplings of various elements lay typically 10% from the measured ones, and within 25% four times in five, though small ones can be far off."}, "notes": ["The gradients are for atoms at rest. Vzz is the tensor's principal value of largest size. A coupling is the size of eQVzz/h, for the isotope's tabulated quadrupole moment Q (Stone, IAEA, INDC(NDS)-0833, 2021)."], "caution": "Some of these results are doubtful; see the notes after them.", "structure": {"cell": {"a": 5.423, "c": 4.238}, "sites": [["La", "2e", 0, 0.5, 0.5], ["Y", "1a", 0, 0, 0], ["Sc", "1c", 0.5, 0.5, 0], ["O", "1d", 0.5, 0.5, 0.5]], "relaxed_in": "r²SCAN+rVV10", "starting_structure": "a calculated one from the Alexandria database"}, "values": {"sites": {"La": {"Vzz_1e21_V_per_m2": -16.3, "asymmetry": 0.55, "isotope": "139La", "quadrupole_coupling_size_MHz": 81.1, "highest_NQR_line_MHz": 16.8}, "Y": {"Vzz_1e21_V_per_m2": 3.19, "asymmetry": 0.0}, "Sc": {"Vzz_1e21_V_per_m2": -7.55, "asymmetry": 0.0, "Vzz_axis": "along c (towards a neighbouring O)", "isotope": "45Sc", "quadrupole_coupling_size_MHz": 40.1, "highest_NQR_line_MHz": 8.6}, "O": {"Vzz_1e21_V_per_m2": -2.33, "asymmetry": 0.0, "isotope": "17O", "quadrupole_coupling_size_MHz": 1.45, "highest_NQR_line_MHz": 0.434}}}, "ground_state": {"method": "r²SCAN+rVV10", "program": "dft", "energy_above_hull_meV_per_atom": 36, "magnetic_order": "none"}, "notes_on_the_results": {"notes": ["At La, Y and O, a coarser mesh of k-points may change the gradient by up to a quarter, or by 0.04 × 10²¹ V/m² where it is small."]}, "run_times": {"this_property": ["r²SCAN+rVV10 single point with electric field gradients (5 atoms, 3,146 k-points): 10 s on 16 vCPUs (AMD EPYC).", "r²SCAN+rVV10 single point with electric field gradients (5 atoms, 1,440 k-points): 16 s on 4 vCPUs (AMD EPYC).", "Together these used 3.7 vCPU-minutes."]}}